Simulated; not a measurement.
{"formula": "Y8C3NSe3", "space_group": "R-3m", "property": "orbital make-up of the electronic states", "method": {"name": "r²SCAN, with Löwdin's projections of the states", "program": "our DFT code", "known_error": "In our tests on 61 crystals, our DFT code and VASP agreed within 0.05 eV on a centre and 1 point on a share nine times in ten, but another choice of orbitals often changes a share by 10 to 60% of itself, and typically moves a centre by 0.1 eV, or by 0.3 for an early metal's d and 0.7 for a metal's p."}, "notes": ["Our DFT code projects the states on free atoms' orbitals, made orthogonal by Löwdin's method, and our own script averages over energy, so counts and shares are approximate.", "A shell's centre is the mean energy of the middle 80% of its filled states, over all its element's atoms, and its marks are the means around their 10% and 90% points. Its count includes its share of the bonds, so a formally empty shell has one too.", "What a shell has below the lowest energy that is counted, as in the 2s bands of N, O and F, is left out, so its count can be short.", "Energies are from the Fermi level, and states are counted down to −12 eV. A shell may have gaps between its marks, so its centre is a mean and needn't be a level. Weight in a distant band can pull a mark far out, and the centre too.", "Densities of states are of both spins, and are converged to about 5%, except beside narrow peaks and in dips. Those at the Fermi level are averaged over about 0.1 eV, so beside a steep edge they take in its tail.", "The rest of the states lies in shells that aren't named, such as most elements' outer s, or in no orbital, as between the atoms. Most metals' empty p shells aren't projected on, so their neighbours' counts and shares take in part of that weight.", "The d shell of Y is wide enough to take in part of the neighbours' states, so its weight in the filled states and at the Fermi level can be too high.", "These states are calculated without spin–orbit coupling, which would split Se 4p."], "values": {"filled_shells": {"Y 4d": {"electrons_per_atom": 1.8, "centre_eV": -2.75, "lower_mark_eV": -6.9, "upper_mark_eV": -0.5}, "C 2p": {"electrons_per_atom": 3.4, "centre_eV": -1.97, "lower_mark_eV": -2.8, "upper_mark_eV": -1.5}, "N 2p": {"electrons_per_atom": 4.2, "centre_eV": -3.38, "lower_mark_eV": -3.9, "upper_mark_eV": -2.6}, "Se 4p": {"electrons_per_atom": 4.6, "centre_eV": -4.26, "lower_mark_eV": -5.2, "upper_mark_eV": -2.6}}, "states_at_the_fermi_level_per_eV_per_atom": 0.25, "mean_states_per_eV_per_atom_in_ranges_from_the_fermi_level": {"−1.5 to 0 eV": 0.19, "−0.3 to 0 eV": 0.39, "0 to 0.3 eV": 0.29, "0 to 1.5 eV": 0.32}, "shares_at_the_fermi_level_percent": {"Y 4d": 85, "C 2p": 5, "Se 4p": 4, "N 2p": 1, "the rest": 6}, "states_at_the_fermi_level_per_eV_per_atom_of_its_element": {"Y 4d": 0.39, "C 2p": 0.056, "N 2p": 0.019, "Se 4p": 0.045}}, "structure": {"cell": {"a": 7.431, "c": 19.479}, "sites": [["Y", "6c", 0, 0, 0.2347], ["Y", "18h", 0.165, 0.835, 0.0986], ["C", "9d", 0.5, 0, 0.5], ["N", "3b", 0, 0, 0.5], ["Se", "9e", 0.5, 0, 0]], "relaxed_in": "r²SCAN", "starting_structure": "a calculated one from the Alexandria database"}, "ground_state": {"method": "r²SCAN", "program": "our DFT code", "energy_above_hull_meV_per_atom": 31, "magnetic_order": "none"}, "notes_on_the_results": {"notes": ["Within 1.5 eV of the Fermi level the density of states, per eV and atom and averaged over about 0.1 eV, is highest (0.62) at the lower end of that range. Within 1.5 eV of the Fermi level it is lowest (0.008) at −0.95 eV."]}, "run_times": {"this_property": ["Our DFT code, r²SCAN single point with density of states (15 atoms, 6×6×6 k-mesh, 11×11×11 k-mesh for the density of states): 28 s on 16 vCPUs (AMD EPYC)."]}}